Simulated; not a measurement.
{"formula": "BaAgSb", "space_group": "P6_3/mmc", "property": "point defect", "of": {"defect": "Sn on Sb's site"}, "method": {"name": "r²SCAN+rVV10 supercell at one k-point, searched from several starting structures in PBEsol, corrected for its size, and set against HSE06's band edges", "program": "VASP 6.6.1, with our DFT code for the band edges and the permittivity, and pydefect 0.10.1 for the correction", "known_error": "Twenty-four acceptors' levels were 0.26 eV from measured ones on average, and mostly too deep; formation energies were 0.5 eV off for Schottky and Frenkel pairs, nearly all in halides, and a like calculation of neutral oxygen vacancies was 0.8 eV off."}, "notes": ["Charges from +1 to −1 were calculated, in a supercell of 48 atoms whose images lie 9.7 Å apart. There, at one mean-value k-point, away from Γ, VASP relaxed eight defect structures with PBEsol, and then, with r²SCAN+rVV10, the best at each charge that the defect held. A relaxation stops, often at its first step in the second functional, once it is predicted to gain under 4 meV more in the first or 8 meV in the second, and that gain is counted. One that runs out of steps may have up to 50 meV left. The size correction (after Kumagai and Oba) uses a static permittivity of 19 to 20 by axis.", "Only the nearest neighbours are listed, so longer bonds may be left out.", "The remaining notes are on the crystal's structure and ground state.", "With spin–orbit coupling a gap in r²SCAN+rVV10 is usually too narrow, so it needn't be nearer the real one than the gap without."], "caution": "Some of these results are doubtful; see the notes after them.", "structure": {"cell": {"a": 4.843, "c": 9.202}, "sites": [["Ba", "2a", 0, 0, 0], ["Ag", "2c", "1/3", "2/3", 0.25], ["Sb", "2d", "1/3", "2/3", 0.75]], "relaxed_in": "r²SCAN+rVV10", "starting_structure": "a calculated one from the Materials Project"}, "values": {"host_band_gap_eV": 0.51, "stable_charges": [0, -1], "transition_levels": [{"charges": "0/-1", "above_valence_band_eV": 0.01, "below_conduction_band_eV": 0.5, "kind": "shallow acceptor"}], "formation_energy_with_fermi_level_at_valence_band_top_eV": {"0": 0.27, "-1": 0.28}, "formation_energy_with_fermi_level_in_mid_gap_eV": 0.02, "growth_for_these_energies": {"favours_the_defect": "most", "chemical_potentials_from_elements_at_0_K_eV": {"Sn": -0.39, "Sb": -1.38}, "in_equilibrium_with": ["solid BaAgSn from OQMD"]}}, "ground_state": {"method": "r²SCAN+rVV10", "program": "our DFT code", "energy_above_hull_meV_per_atom": 0, "magnetic_order": "none"}, "notes_on_the_results": {"notes": ["Aligned by the mean electrostatic potential, HSE06's valence-band top lies 0.17 eV below r²SCAN+rVV10's, and its conduction-band bottom 0.16 eV above r²SCAN+rVV10's, whose gap is 0.18 eV with the supercell's settings. These values leave out spin–orbit coupling, which narrows the ground state's gap by 0.16 eV. Unless it is said below, a deep level stays put while those edges move, so its depth changes by that edge's shift.", "The level (0/−1) is shallow: no deeper state of its hole was found by a search that began in PBEsol, and a hydrogen-like model with a calculated band mass of 0.16 free-electron masses binds it by under 0.01 eV.", "At a charge of −1, it has 3 Ag at 2.75 Å and 6 Ba at 3.57 to 3.60 Å, where Sb had 3 Ag at 2.80 Å and 6 Ba at 3.62 Å.", "With the Fermi level at the valence-band top, the formation energy is 0.95 eV at a charge of +1. By these runs that charge is never stable, and in a larger cell the defect may not keep it.", "With the Fermi level less than 0.23 eV below the conduction-band bottom its energy is below zero, so it would form until it had pushed the Fermi level back.", "The remaining notes are on the crystal's structure and ground state.", "In r²SCAN+rVV10, a gap as narrow as this crystal's is often half the real one, or less."]}, "run_times": {"this_property": ["Our DFT code, r²SCAN single point, 2 runs (6 atoms): 6 s (75 k-points) and 8 s (256 k-points) on 4 vCPUs (AMD EPYC).", "Our DFT code, r²SCAN single point with band energies, 4 runs (6 atoms): from 5 s (144 k-points, bands at 4 k-points) to 11 s (196 k-points, bands at 84 k-points) on 4 vCPUs (AMD EPYC), summing to 30 s.", "Our DFT code, HSE06 single point (6 atoms, 108 k-points): 20 s on 16 vCPUs (AMD EPYC).", "Our DFT code, r²SCAN DFPT Γ-point phonons, permittivity and Born charges with their ground state (6 atoms, 196 k-points, 726-point k-mesh for the density and further k-points of its own for the field's response): 65 s on 16 vCPUs (AMD EPYC).", "pydefect, finite-size charge corrections, 13 runs: 2 to 4 s each on 4 vCPUs, summing to 33 s.", "Its runs, timed or not, include those on the perfect crystal, and any on an element, but not those behind its hull of competing phases."]}}